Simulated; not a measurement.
{"formula": "Sr2CaNbO6", "space_group": "C2/m", "property": "lattice thermal conductivity", "of": {"temperature_K": 300}, "method": {"name": "harmonic phonons by finite displacements in r²SCAN", "program": "Our DFT code for the forces and phonopy 4.13 for the interpolation, with our own scripts for the force constants and sums", "known_error": "In our tests of r²SCAN, 11 of 136 crystals with a measured structure had an imaginary mode, and in 7 crystals whose lowest mode was at 20i to 73i cm⁻¹, VASP's lay within 9 cm⁻¹ of it."}, "notes": ["The electrons are smeared by 0.15 eV, which weakens any anomaly that comes from the Fermi surface.", "The k-points can move a metal's low modes far: in our tests a denser mesh raised one by half in one metal, and made a large imaginary one real in another.", "The spectrum is that of this magnetic state, and weak moments that the real metal lacks could hide an instability.", "The remaining notes are on the crystal's structure and ground state.", "r²SCAN can give a metal moments that are too large, or that the real one lacks, and can choose the wrong order."], "caution": "Some of these results are doubtful; see the notes after them.", "values": {"conductivity_W_per_m_K": null}, "structure": {"cell": {"a": 10.099, "b": 5.891, "c": 5.895, "beta": 124.73}, "sites": [["Sr", "4i", 0.2471, 0, 0.7287], ["Ca", "2a", 0, 0, 0], ["Nb", "2d", 0, 0.5, 0.5], ["O", "4i", 0.2719, 0, 0.1738], ["O", "8j", 0.0555, 0.2646, 0.3262]], "relaxed_in": "r²SCAN", "starting_structure": "a calculated one from the Alexandria database"}, "ground_state": {"method": "r²SCAN", "program": "our DFT code", "energy_above_hull_meV_per_atom": 109, "magnetic_order": "ferromagnetic"}, "notes_on_the_results": {"notes": ["No conductivity was calculated, since the Boltzmann equation needs every phonon to be real.", "The imaginary modes weren't calculated again with more k-points, although too few can make one where the bands are steep.", "There are imaginary modes at 6 of the 6 wavevectors that were calculated. The lowest calculated mode is 134i cm⁻¹ at Γ. It has 61% of its kinetic energy on Nb and 30% on O. Nb moves furthest. So in r²SCAN the crystal would distort at 0 K, but that functional can invent such a mode in a magnetic metal. In our test it gave a stable ferromagnet (hcp Co) a mode of about 250i cm⁻¹ in two codes, where PBEsol has a real one at 266 cm⁻¹.", "The remaining notes are on the crystal's structure and ground state.", "The crystal's carriers and moments are those of holes in its anions' p bands. A functional without exact exchange spreads such holes too far, and so can a hybrid on the same symmetric structure. A real crystal would probably trap them, on single anions or in bonds between two, and not be a magnetic metal."]}, "run_times": {"this_property": ["Our DFT code, r²SCAN single point, 85 runs (spin-polarised): from 20 s (10 atoms, 480 k-points) to 4.2 min (20 atoms, 240 k-points) on 16 vCPUs, summing to 2.0 h.", "phonopy, phonon spectrum and thermal properties from given force constants (10 atoms): 3 s on 4 vCPUs (AMD EPYC).", "phonopy, phonon density of states from given force constants (10 atoms): 2 s on 4 vCPUs (Intel Xeon).", "Together these used 32 vCPU-hours."]}}